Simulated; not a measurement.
{"formula": "LaAlF6", "space_group": "Fm-3m", "property": "elastic stiffness", "method": {"name": "r²SCAN, from the stresses under strains of about 1% with the atoms relaxed, at 0 K", "program": "dft", "known_error": "In our tests of r²SCAN on semiconductors and insulators without moments, the bulk modulus was typically 6% from the measured one (167 crystals), and the shear modulus 4%, mostly too high (57)."}, "notes": ["The constants are the independent ones, in Voigt's notation.", "The first three moduli are a polycrystal's, as Hill's means of Reuss's and Voigt's bounds, and they give the sound speeds and the Debye temperature. The hydrostatic bulk modulus is a single crystal's, in the limit of zero pressure. The minimum conductivity is Cahill's estimate of what vibrations alone would carry in the same solid fully disordered, at high temperature, and isn't the crystal's.", "An elastically stable crystal can still have unstable vibrations.", "The remaining notes are on the crystal's structure and ground state.", "The gap of a halide in r²SCAN is typically 25 to 35% too narrow, by our tests."], "caution": "Some of these results are doubtful; see the notes after them.", "values": {"bulk_modulus_GPa": 87.0, "shear_modulus_GPa": 32.5, "young_modulus_GPa": 86.7, "poisson_ratio": 0.33, "elastically_stable": true, "elastic_constants_GPa": {"C11": 215, "C12": 23.0, "C44": 12.5}, "density_g_per_cm3": 3.27, "hydrostatic_bulk_modulus_GPa": 87.0, "bulk_modulus_bounds_GPa": [87.0, 87.0], "shear_modulus_bounds_GPa": [19.1, 45.9], "universal_anisotropy_index": 7.0, "bulk_over_shear_modulus": 2.67, "young_moduli_along_x_y_z_GPa": [211, 211, 211], "linear_compressibilities_along_x_y_z_per_TPa": [3.83, 3.83, 3.83], "longitudinal_sound_speed_km_per_s": 6.31, "transverse_sound_speed_km_per_s": 3.15, "mean_sound_speed_km_per_s": 3.54, "debye_temperature_K": 404, "minimum_lattice_thermal_conductivity_W_per_m_K": 1.0}, "structure": {"cell": {"a": 8.28}, "sites": [["La", "4a", 0, 0, 0], ["Al", "4b", 0.5, 0.5, 0.5], ["F", "24e", 0.2817, 0, 0]], "relaxed_in": "r²SCAN", "starting_structure": "a calculated one from the Alexandria database"}, "ground_state": {"method": "r²SCAN", "program": "dft", "energy_above_hull_meV_per_atom": 88, "magnetic_order": "none"}, "notes_on_the_results": {"notes": ["The crystal is so anisotropic that its polycrystal's shear modulus, and what follows from that, is only a rough guide."]}, "run_times": {"this_property": ["r²SCAN relaxation in a fixed cell for the elastic constants, 2 runs (8 atoms, 5×5×5 k-mesh, 3 steps): 8 s each on 4 vCPUs (AMD EPYC)."]}}